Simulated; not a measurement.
{"property": "capture of carriers at a defect's level", "host": "hexagonal La₂O₃", "formula": "La2O3", "space_group": "P-3m1", "defect": "Ge on a site of La", "symbol": "Ge_La", "level": "(+1/0)", "series": ["Capture at the levels of Ge_La in hexagonal La₂O₃", "Capture at the (+1/0) level of Ge_La in hexagonal La₂O₃, alone and with a neighbouring defect", "Capture at the (+1/0) level of defects on a site of La in hexagonal La₂O₃", "Capture at the (+1/0) level of Ge on a cation's site, in several hosts"], "method": "Every value is calculated by DFT, and not measured, in our plane-wave PAW DFT code. Each is under its method's name: the screened hybrid HSE06; DD-r²SCAN, which is r²SCAN with a share of 1/ε∞ = 0.225 of unscreened exact exchange; the middle-range hybrid HISS; or plain r²SCAN, whose gap is too narrow. The cell has 120 sites, on r²SCAN's lattice, with one mean-value k-point and smooth cutoffs centred on 510 eV (HSE06 and HISS) and 540 eV (DD-r²SCAN and r²SCAN). Each charge's start came from a search of many sites, shapes and spins in r²SCAN and HSE06, on an earlier build. HSE06 relaxed those starts. To find two states that a downhill path joins, one charge's structure is then given the other charge and relaxed. Each method relaxed both states at those spins, and followed each along the line through the minima, with closed shells kept unpolarised. Lower electronic states were searched for at both minima's structures, and not at the other points. The points take a looser SCF tolerance than the default, which moved a test's energy by under 0.2 meV. Where the carrier leaves its orbital on the defect, the difference of the two curves is extended as a straight line. Levels have Kumagai and Oba's correction (Phys. Rev. B 89, 195205), and count from that method's own band edges. The ions beyond the cell are added, as a second vibration that a point charge displaces, to the relaxation energies, Huang–Rhys factors, light, barriers and cross-sections. Cross-sections follow Alkauskas, Yan and Van de Walle (Phys. Rev. B 90, 075202), on each method's anharmonic curves. All take HSE06's electron–phonon coupling with the bands within 26 meV of the edge, uncorrected for the cell's charge, and a point charge's Sommerfeld factor at HSE06's harmonic mean mass. That analysis is by our own code. There is no spin–orbit coupling, dispersion term, vibrational entropy or narrowing of the gap by vibrations.", "lab_check": {"result": "This kind missed most of the marks that were set before it was compared with measurements. Only its levels passed. The figures are HSE06's, mostly for Si, Ge and GaN, and no gate oxide or silicon nitride was checked.", "levels": "Passed in HSE06 and DD-r²SCAN, and missed in the other two. 55 of 57 were found, and missed by 0.13 eV on average (10% of the gap), and by up to 0.67. DD-r²SCAN's missed by 0.13, HISS's by 0.18 and r²SCAN's by 0.28. Differences within a host missed by 0.14 eV, which is 90% of their mean size, though those over 0.2 eV had the right sign in 93% of pairs. The only three in oxides (Ga₂O₃ and ZnO) were all about 0.4 eV too shallow (34 to 71% of their depth). HSE06's gaps of GaN and AlN are 8% too narrow, and the other hybrids' 5 to 16% too wide. Oxides' gaps may be further off.", "relaxation_energies": "Missed. 20 were too large by 0.17 eV on average (53% of the measured mean), as an offset and not a factor, and the other hybrids' were larger still. In GaN about 0.07 eV of that comes from how the measured ones are defined. Changes within a host were good to 28%, and those over 0.1 eV had the right sign in 96% of pairs. Ten phonon energies were 37% too low, largely as they leave out the ions beyond the cell.", "light": "Missed. All 16 energies were too low, by 0.45 eV on average (17%; DD-r²SCAN's missed by 12% and HISS's by 11%) and by up to 1.3 in ZnO, though changes over 0.2 eV within a host all had the right sign. Ten widths in GaN were within 11% on average, but their order was unreliable.", "cross_sections": "Missed badly. 30 of 44 got a value. The 16 that release under three times their relaxation energy were off by a median factor of 10, and by up to 10⁵. The other 14 were off by a median factor of about 6,000, and by up to 10¹⁰ or more, nearly all too low, as were all 7 at attractive centres.", "barriers": "Missed. The cross-sections' own had a value for only 11, which missed by 0.02 eV on average, or as much as their size. Of the 16 classical barriers on the curves, 8 were under 0.1 eV, and the rest were 0.12 to 2.3 eV. So a high barrier or a small cross-section here doesn't show that the real capture is slow."}, "known_error": "A random sample, of 69 levels of 25 defects, was repeated in HSE06 in a cell about twice as large, at one k-point. In gaps over 2 eV the levels moved by 0.3% of the gap on average, the relaxation energies by 1.5% of their mean and the barriers by 5% of theirs. In narrower gaps those were 1.3%, 7% and 27%, the last mostly in a few cases. Cross-sections typically moved under twofold, but at worst by over 10⁵ (in Ge). By the later, fuller set of those repeats, about one in nine distances between the minima, and one in seven Huang–Rhys factors, moved by 10% or more. Searching 26 crossings in all coordinates changed their barriers by about 20% of their mean, and lowered 5 by over 0.1 eV. In a small cell, VASP's HSE06 repeated 172 sums of the two relaxation energies to 0.3% of their mean in the wider gaps, and to 0.5% in the narrower. In one more it ended in another electronic state, and was 55% higher. A barrier that rests on an extended curve is rough. Searching 61 defects again, with three times the random moves, found a lower state at 7 of their 183 stable charges (4%).", "definitions": "Q is the mass-weighted distance along the straight line from the higher charge's minimum (x = 0) to the lower's (x = 1). A charge's relaxation energy is its energy at the other's structure above its own minimum. Its phonon energy is from the cell's curvature along Q about that minimum, and its Huang–Rhys factor counts the phonons in its relaxation. A barrier on the curves is the least classical energy at which the two states meet, with the carrier at its band's edge. Tunnelling or a crossing off the line can make a real activation energy far lower, and a repulsive centre's field adds to it. Marcus's is (released − λ)²/4λ, for the mean relaxation energy λ, where the two are within twofold. A capture is inverted if it releases more than the final charge's relaxation energy. Light's energies are vertical ones, between the level and that band's edge. They're given where they lie in the gap and both charges keep the carrier on the defect, and don't show that it glows. A width is at half height, for a Gaussian. It takes one vibration along the line for all those in the cell, and so is narrower than they would give wherever soft and stiff ones both take part. A cross-section is for direct capture by many phonons alone, into one final structure, and is the coefficient over √(3kT/m), with the density-of-states mass. It leaves out capture through excited or hydrogen-like states, other vibrations, Auger capture and light, so a real one can be far larger. The carrier is taken to be in its band, though many oxides trap holes by themselves. A host's atom between the sites, with an empty site beside it, has sometimes just swung aside by about 1 Å, with its bonds whole. A small v is a vacancy.", "notes_with_values_in_HSE06_unless_they_name_another_method": ["In this host HSE06 traps a hole with no defect, about 0.29 eV from its band's edge. So a defect binds one only by as much as its level is deeper than that.", "Some of these results are doubtful; see the notes after them."], "band_gap_eV": {"HSE06": 5.24, "DD-r²SCAN": 6.03, "HISS": 5.89, "r²SCAN": 4.23}, "level_above_valence_band_eV": {"HSE06": 4.03, "DD-r²SCAN": 4.53, "HISS": 4.74, "r²SCAN": 3.18}, "distance_between_the_minima_u½Å": {"HSE06": 3.86, "DD-r²SCAN": 3.87, "HISS": 3.84, "r²SCAN": 3.83}, "longest_move_of_an_atom_Å": {"HSE06": 0.24, "DD-r²SCAN": 0.25, "HISS": 0.25, "r²SCAN": 0.24}, "part_of_each_relaxation_energy_from_ions_beyond_the_cell_eV": 0.31, "states": [{"charge": 1, "net_spin_μB": 0, "structure_in_HSE06": "One Ge lies 0.81 Å from a 7-fold site of La, with 4 O at 1.76 to 1.80 Å.", "relaxation_energy_eV": {"HSE06": 2.01, "DD-r²SCAN": 2.06, "HISS": 2.16, "r²SCAN": 1.85}, "phonon_energy_meV": {"HSE06": 32, "DD-r²SCAN": 32, "HISS": 33, "r²SCAN": 31}, "Huang_Rhys_factor": {"HSE06": 59.0, "DD-r²SCAN": 60.0, "HISS": 61.0, "r²SCAN": 55.0}}, {"charge": 0, "net_spin_μB": 1, "structure_in_HSE06": "One Ge lies 0.57 Å from a 7-fold site of La, with 4 O at 1.88 to 1.92 Å.", "relaxation_is_a_rough_one_from_an_extended_curve_in": "HSE06, DD-r²SCAN, HISS and r²SCAN", "relaxation_energy_eV": {"HSE06": 1.59, "DD-r²SCAN": 1.7, "HISS": 2.02, "r²SCAN": 1.44}, "phonon_energy_meV": {"HSE06": 31, "DD-r²SCAN": 32, "HISS": 32, "r²SCAN": 30}, "Huang_Rhys_factor": {"HSE06": 47.0, "DD-r²SCAN": 49.0, "HISS": 58.0, "r²SCAN": 43.0}}], "electron_capture": {"reaction": "Ge_La(+1) + e⁻ → Ge_La(0)", "centre": "attractive", "energy_released_eV": {"HSE06": 1.21, "DD-r²SCAN": 1.51, "HISS": 1.15, "r²SCAN": 1.05}, "barrier_rests_on_an_extended_curve_in": "HSE06, DD-r²SCAN, HISS and r²SCAN", "barrier_on_the_curves_eV": {"HSE06": 0.03, "DD-r²SCAN": 0.01, "r²SCAN": 0.04}, "Marcus's_barrier_eV": {"HSE06": 0.05, "DD-r²SCAN": 0.02, "HISS": 0.11, "r²SCAN": 0.05}, "absorbed_light_that_frees_the_carrier_eV": {"HSE06": 3.22, "DD-r²SCAN": 3.57, "HISS": 3.32, "r²SCAN": 2.9}, "doubts_on_the_cross_section": "The coupling along the line is very weak, as it is where symmetry forbids it, so other vibrations, or a band just past the edge, may carry the capture. An attractive centre often captures much faster through its hydrogen-like states.", "direct_multiphonon_cross_section_at_300_K_cm²": {"HSE06": 4.6e-16, "DD-r²SCAN": 1.1e-15, "HISS": 2.7e-17, "r²SCAN": 3.7e-16}, "its_range_among_the_hybrids_in_decades": 1.6, "in_HSE06": {"coupling_eV_per_u½Å": 0.0026, "coupling_taken_at": "Ge_La(0)", "Sommerfeld_factor_at_300_K": 6.4, "coefficient_at_300_K_cm³_per_s": 5.3e-09, "cross_section_cm²": {"150 K": 7.3e-16, "450 K": 3.4e-16}, "its_activation_energy_near_300_K_eV": -0.02}}, "hole_capture": {"reaction": "Ge_La(0) + h⁺ → Ge_La(+1)", "centre": "neutral", "energy_released_eV": {"HSE06": 4.03, "DD-r²SCAN": 4.53, "HISS": 4.74, "r²SCAN": 3.18}, "Marcus's_barrier_eV": {"HSE06": 0.69, "DD-r²SCAN": 0.93, "HISS": 0.84, "r²SCAN": 0.36}, "emitted_light_eV": {"HSE06": 2.02, "DD-r²SCAN": 2.46, "HISS": 2.57, "r²SCAN": 1.33}, "its_width_at_0_K_eV": {"HSE06": 0.61, "DD-r²SCAN": 0.62, "HISS": 0.64, "r²SCAN": 0.57}, "direct_multiphonon_cross_section_at_300_K_cm²": {"HSE06": 1.6e-22, "DD-r²SCAN": "under 1e-24", "HISS": "under 1e-24", "r²SCAN": 6.3e-19}, "in_HSE06": {"coupling_eV_per_u½Å": 0.04, "coupling_taken_at": "Ge_La(0)", "Sommerfeld_factor_at_300_K": 1.0, "coefficient_at_300_K_cm³_per_s": 1.2e-15, "cross_section_cm²": {"150 K": 1.9e-24, "450 K": 6e-21}, "its_activation_energy_near_300_K_eV": 0.22}}, "agreement_between_methods": {"the_level_lies": {"in the gap's upper half": "HSE06, DD-r²SCAN, HISS and r²SCAN"}, "the_lower_barrier_on_the_curves_is": {"the electron's": "HSE06, DD-r²SCAN, HISS and r²SCAN"}, "the_electron's_capture_is": {"not inverted": "HSE06, DD-r²SCAN, HISS and r²SCAN"}, "the_hole's_capture_is": {"inverted": "HSE06, DD-r²SCAN, HISS and r²SCAN"}, "range_of_λ_among_the_hybrids_as_percent_of_its_mean": 15}, "atoms_in_HSE06": {"orbital_that_takes_the_carrier": "By Löwdin's projections at x = 0.5 and one k-point, which can make like atoms differ, it has 37% on Ge1 (mostly s), 8% on O1 (mostly p), 8% on O3 (mostly p) and 8% on O2 (mostly p), and 3% on the half of the atoms that is furthest from the defect.", "bonds_and_near_distances_that_change_most_Å_from_+1_to_0": ["La3–O1 2.832 → 2.567", "La2–O2 2.793 → 2.564", "La1–O3 2.792 → 2.564", "O1–Ge1 1.762 → 1.924", "O2–Ge1 1.763 → 1.925", "O3–Ge1 1.763 → 1.925"], "columns": "atom | place at x = 0, in Å from the defect's middle | move to x = 1, in Å | moments at x = 0 and 1, in μB | Bader charges likewise", "nearest_atoms": ["Ge1 | 0.00 0.00 0.00 | 0.00 0.00 -0.24 | 0.00 0.39 | 2.44 1.85", "O1 | 0.00 1.74 -0.28 | 0.00 0.18 0.13 | 0.00 0.13 | -1.37 -1.37", "O2 | -1.51 -0.87 -0.27 | -0.16 -0.09 0.10 | 0.00 0.13 | -1.37 -1.37", "O3 | 1.51 -0.87 -0.27 | 0.16 -0.09 0.10 | 0.00 0.13 | -1.37 -1.37", "O4 | 0.00 0.01 1.80 | 0.00 -0.01 -0.16 | 0.00 0.00 | -1.41 -1.40", "La1 | 2.02 -1.16 2.46 | -0.04 0.02 -0.09 | 0.00 0.01 | 2.15 2.14", "La2 | -2.02 -1.16 2.46 | 0.04 0.02 -0.09 | 0.00 0.01 | 2.15 2.14", "La3 | 0.00 2.33 2.49 | 0.00 -0.06 -0.10 | 0.00 0.01 | 2.15 2.14"]}, "curves_in_HSE06": {"columns": "x | Q in u½Å | the cell's energy in eV above its own minimum, of Ge_La(+1) | of Ge_La(0). Brackets mark a point that the curve leaves out, as one charge's electrons are changing their state there or before it, and a dash one that wasn't obtained.", "points": ["-1.26 | -4.85 | 2.585 | –", "-0.91 | -3.50 | 1.386 | –", "-0.58 | -2.26 | 0.592 | –", "-0.28 | -1.08 | 0.139 | (1.320)", "0.00 | 0.00 | 0.000 | (1.102)", "0.25 | 0.97 | 0.112 | 0.783", "0.50 | 1.93 | 0.443 | 0.394", "0.75 | 2.90 | 0.980 | 0.104", "1.00 | 3.86 | 1.699 | 0.000", "1.29 | 4.99 | 2.718 | 0.144", "1.60 | 6.17 | 3.904 | 0.588", "1.94 | 7.47 | 5.228 | 1.372", "2.32 | 8.96 | (6.620) | 2.542"]}, "host_crystal": {"primitive_cell_Å": ["3.9352 0.0000 0.0000", "-1.9676 3.4080 0.0000", "0.0000 0.0000 6.1270"], "supercell_matrix": [[2, 4, 0], [2, -2, 0], [-1, -2, -2]], "nearest_image_Å": 13.6, "means_over_directions_in_r²SCAN": {"optical_permittivity": 4.45, "static_permittivity": 26.2, "mean_longitudinal_optical_phonon_meV": 64}, "masses_of_one_band_and_valley_in_HSE06": {"electron": {"density_of_states": 1.0, "harmonic_mean": 1.0}, "hole": {"density_of_states": 2.3, "harmonic_mean": 1.9}}}, "notes_on_the_results": {"notes_with_values_in_HSE06_unless_they_name_another_method": ["Ge_La(0) is never the lowest charge (a negative U), by at least 0.65 eV: +1 and -1 are equal at 3.38 eV from the valence band's edge.", "In HISS the curves leave out one or more points at or between the minima, from where the energy or slope breaks from their trend, so barriers beyond that are less sure."]}, "run_times": ["HSE06 relaxation and search for lower electronic states in our DFT code, 3 runs (120 atoms): 25 to 30 s each on one H100.", "HSE06 in our DFT code: both charges' relaxations, the points of both curves, and the searches for lower electronic states (120 atoms): 156 s on one H100.", "HSE06 relaxation of the perfect supercell, and band edges in the primitive cell, in our DFT code (120 atoms): 19 s on one H200.", "HSE06 electron–phonon couplings with the band edges in our DFT code (120 atoms): 187 s on one H100.", "DD-r²SCAN in our DFT code: both charges' relaxations, the points of both curves, and the searches for lower electronic states (120 atoms): 194 s on one H100.", "DD-r²SCAN relaxation of the perfect supercell, and band edges in the primitive cell, in our DFT code (120 atoms): 19 s on one H200.", "HISS in our DFT code: both charges' relaxations, the points of both curves, and the searches for lower electronic states (120 atoms): 186 s on one H100.", "HISS relaxation of the perfect supercell, and band edges in the primitive cell, in our DFT code (120 atoms): 31 s on one H200.", "r²SCAN in our DFT code: both charges' relaxations, the points of both curves, and the searches for lower electronic states (120 atoms): 950 s on 32 vCPUs (AMD EPYC 9755).", "r²SCAN relaxation of the perfect supercell, and band edges in the primitive cell, in our DFT code (120 atoms): 18 s on 32 vCPUs (AMD EPYC)."]}